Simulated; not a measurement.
{"material": "amorphous Ge₅₀In₂₀Te₃₀", "nominal_atomic_percent": {"Ge": 50.0, "In": 20.0, "Te": 30.0}, "how_its_cells_were_made": "A learned potential (a NEP) cooled 6 melts of about 100 atoms (starting temperature 1200 K) at 0.7 K/ps, under 0.3 GPa, and another, PET-MAD, annealed them. VASP, in r²SCAN+rVV10 without spin, then relaxed each glass's atoms and volume at 0 K. The melts were cooled under a load, which was chosen to bring six trial glasses near their measured densities. So fast a quench leaves more disorder than a real glass has, and the composition may really crystallise or unmix.", "cell": "Number 5 of 6. One cell's values scatter about the glass's.", "atoms_in_the_cell": {"Ge": 50, "In": 20, "Te": 30}, "structure": {"method": "A learned potential's quench, last relaxed in r²SCAN+rVV10 by our DFT code.", "cubic_cell_side_angstrom": 14.119, "positions_angstrom": {"Ge": [[2.96, 13.29, 10.46], [9.35, 13.63, 4.55], [0.68, 0.01, 10.34], [5.42, 4.29, 12.52], [13.06, 11.33, 5.13], [11.17, 11.78, 10.14], [2.48, 2.62, 13.61], [11.15, 2.76, 11.31], [1.38, 10.93, 13.73], [9.78, 12.13, 8.11], [7.66, 3.03, 1.73], [8.68, 13.23, 2.19], [4.7, 0.85, 10.14], [1.47, 5.47, 6.0], [6.81, 13.66, 10.09], [4.86, 0.51, 3.47], [2.31, 14.04, 5.78], [3.12, 11.46, 12.09], [2.33, 8.84, 0.62], [12.8, 2.15, 13.04], [8.39, 10.16, 8.78], [10.82, 1.72, 0.33], [8.07, 8.51, 6.84], [4.66, 1.87, 12.42], [4.89, 12.1, 3.81], [5.13, 10.71, 7.91], [5.31, 11.02, 1.61], [8.99, 2.35, 8.12], [7.95, 0.05, 12.21], [8.3, 14.07, 8.22], [7.39, 13.5, 6.07], [6.14, 10.12, 12.22], [10.0, 2.78, 2.39], [8.82, 9.32, 2.96], [10.61, 13.44, 0.66], [6.36, 11.29, 5.71], [5.1, 11.96, 13.45], [5.97, 0.17, 13.68], [11.37, 5.36, 0.04], [13.08, 10.48, 12.96], [10.55, 11.8, 5.75], [6.46, 11.2, 9.97], [8.69, 10.2, 5.21], [0.24, 3.91, 13.74], [3.67, 8.7, 8.13], [7.65, 3.9, 13.54], [10.15, 1.86, 4.65], [6.78, 0.69, 1.86], [7.76, 11.0, 1.57], [9.12, 2.2, 12.6]], "In": [[2.19, 8.4, 5.63], [9.97, 12.48, 12.4], [4.31, 2.75, 8.25], [8.25, 3.53, 5.68], [11.36, 9.63, 2.36], [8.54, 6.73, 2.43], [3.89, 3.12, 3.45], [2.71, 9.27, 10.59], [8.65, 6.4, 9.99], [0.19, 6.01, 11.85], [13.89, 3.2, 2.3], [12.33, 7.67, 8.21], [5.83, 7.33, 12.69], [4.0, 4.99, 10.1], [0.49, 7.69, 2.16], [13.39, 12.45, 8.89], [13.31, 3.81, 8.72], [6.27, 5.16, 7.3], [1.22, 12.48, 1.74], [12.77, 2.26, 4.81]], "Te": [[10.44, 9.19, 10.2], [1.26, 2.5, 10.02], [2.81, 7.22, 12.69], [12.43, 12.39, 2.31], [2.93, 12.26, 7.96], [5.94, 1.49, 5.79], [1.57, 5.3, 3.24], [1.4, 6.01, 9.19], [1.92, 1.18, 1.72], [2.31, 11.53, 4.37], [12.92, 4.85, 6.16], [12.96, 8.37, 4.34], [8.77, 6.33, 13.63], [4.01, 4.5, 0.65], [9.53, 6.34, 7.0], [4.67, 8.5, 1.81], [13.77, 13.83, 12.73], [5.91, 7.7, 5.61], [13.9, 8.89, 10.93], [11.42, 1.52, 9.04], [11.09, 5.2, 2.76], [6.65, 4.82, 3.37], [2.33, 2.83, 6.08], [5.59, 7.28, 9.47], [7.52, 3.58, 9.91], [13.94, 10.12, 7.4], [11.61, 5.27, 10.56], [13.71, 14.0, 6.21], [12.44, 7.96, 0.21], [8.66, 10.1, 13.33]]}}, "density": {"method": "The volume that VASP's r²SCAN+rVV10 gave after the learned potential's quench.", "known_error": "It was about 4% under the measured density in 32 chalcogenide glasses and films.", "g_per_cm3": 5.76}, "thermal_conductivity": {"method": "Calculated by the harmonic theory of Allen and Feldman, in r²SCAN+rVV10 without spin, by our plane-wave PAW DFT code. That relaxed the cell's atoms again at its volume, to 0.003 eV/Å, and found its force constants by perturbation theory, at 300 eV and Γ. They were interpolated to 4×4×4 wavevectors. The long-ranged forces of the Born charges are left out in this cell, where the filled and empty levels at that k-point, which may be a defect's, lie within 0.5 eV, and the levels there are smeared by 0.05 eV. A mode's diffusivity sums its couplings to the others by the heat flux, and we gave that sum's delta function a Gaussian's standard deviation of 0.37 meV, which is four spacings of the lower half of the modes. The modes have Bose–Einstein statistics, and the structure is frozen at every temperature. Anharmonicity, the long free paths of sound waves, any electrons' heat and a film's interfaces are left out.", "known_error": "It usually reads low, and it failed its check on changes. For about 35 chalcogenide glasses and films at room temperature, it gave a median of about 0.75 of the measured value, and 0.6 to 1.15 for eight in ten. Most bulk selenides read about 0.7, as did Ge₂Sb₂Te₅, the best-measured film, while one laboratory's films and two Te-rich glasses mostly read high. It followed the changes among bulk Ge–Ga–Se glasses, but among like tellurides it did worse than assuming none. Other temperatures are unchecked, and many such glasses soften or crystallise below 600 K.", "at_300_k_w_per_m_k": 0.206, "along_x_y_and_z_at_300_k_w_per_m_k": [0.195, 0.193, 0.228], "by_temperature_w_per_m_k": {"100 K": 0.185, "150 K": 0.197, "200 K": 0.202, "250 K": 0.204, "300 K": 0.206, "400 K": 0.207, "500 K": 0.207, "600 K": 0.208}}, "run_times": ["r²SCAN+rVV10 relaxation, perturbation theory and Allen–Feldman sums in our DFT code (100 atoms): 1,133 s on 16 vCPUs (AMD EPYC)."]}